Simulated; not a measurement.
{"formula": "LiBaSbSe3", "space_group": "Pbam", "property": "band gap", "method": {"name": "HSE06, without phonons or spin–orbit coupling, but for the values that name the coupling", "program": "dft", "known_error": "In our tests on 150 semiconductors to which it gave 1 to 4 eV, HSE06 missed the measured gap by 0.3 eV on average, and was up to about 1 eV too narrow in ionic ones."}, "notes": ["HSE06's band edges were sought on its k-mesh, at points where the ground state's bands lie at or near their edges, and where its own levels pointed to a narrower gap. So a place that symmetry doesn't fix is usually taken from those bands, and is only rough.", "The change that spin–orbit coupling makes to the gap is from HSE06 made self-consistent with it.", "In our tests on 16 gaps under 4 eV, HSE06 with the coupling was 0.2 eV narrower than measured on average, and it can be 1 eV narrower in an ionic crystal.", "Coordinates of k are in the reciprocal axes of the conventional cell."], "structure": {"cell": {"a": 12.152, "b": 12.715, "c": 9.096}, "sites": [["Li", "8i", 0.2327, 0.1842, 0.2448], ["Ba", "4g", 0.0068, 0.334, 0], ["Ba", "4h", 0.1713, 0.9808, 0.5], ["Sb", "4g", 0.2023, 0.9648, 0], ["Sb", "4h", 0.0019, 0.7157, 0.5], ["Se", "4g", 0.2357, 0.765, 0], ["Se", "4h", 0.2146, 0.7288, 0.5], ["Se", "8i", 0.0223, 0.1523, 0.2858], ["Se", "8i", 0.1607, 0.5051, 0.2096]], "relaxed_in": "r²SCAN+rVV10", "starting_structure": "a measured one from the Crystallography Open Database"}, "values": {"band_gap_eV": 2.21, "gap_type": "indirect, but nearly direct", "valence_top_at": "near k = (0, 0, 0.22)", "conduction_bottom_at": "near k = (0.11, 0, 0)", "least_direct_gap_eV": 2.23, "least_direct_gap_at": "Γ", "band_gap_with_spin_orbit_eV": 2.11, "gap_type_with_spin_orbit": "direct, or nearly so", "least_direct_gap_with_spin_orbit_eV": 2.11}, "ground_state": {"method": "r²SCAN+rVV10", "program": "dft", "energy_above_hull_meV_per_atom": 0, "band_gap_eV": 1.75, "band_gap_with_spin_orbit_eV": 1.65, "magnetic_order": "none"}, "notes_on_the_results": {"notes": ["At their nearest, the two edges' k-points lie 0.16 Å⁻¹ apart."]}, "run_times": {"this_property": ["HSE06 single point with band energies, 2 runs (48 atoms, 4 k-points): 71 s (bands at 2 k-points) and 1.9 min (bands at 8 k-points) on 32 vCPUs (Intel Xeon).", "HSE06+SOC single point with band energies (48 atoms, 4 k-points, bands at 2 k-points): 12 min on 32 vCPUs (Intel Xeon).", "Together these used 8.2 vCPU-hours."]}}